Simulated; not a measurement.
{"formula": "CsI", "space_group": "Pm-3m", "property": "surface energy and band edges", "of": {"face": "(1 0 0)", "termination": "half a plane of Cs, with I at 2.27 Å beneath it as cut"}, "method": {"name": "r²SCAN+rVV10 on a slab, with HSE06 for the band edges that are marked so", "program": "dft", "known_error": "In our tests on ten faces, ionisation energies were on average 0.4 eV off in HSE06 and 0.8 in r²SCAN, and up to 1.1 and 1.7 too low (MgO), and seven faces' affinities 0.3 and 0.4 eV off on average, and up to 0.9 and 1.2; the surface energy is untested."}, "notes": ["The band edges are the crystal's own, and leave out the face's states in the gap.", "The cut leaves half of one plane on each side, and a face that ends in a whole plane can have very different values.", "The cut breaks 19.4 Cs–I (3.93 Å) bonds per nm², for the two new faces together.", "The slab is bare and stoichiometric. A learned potential (PET-OMat) chose its cut and starting positions, from which r²SCAN+rVV10 relaxed it, with its middle held. A reconstruction may have been missed.", "The remaining notes are on the crystal's structure and ground state.", "The gap of a halide in r²SCAN+rVV10 is typically 25 to 35% too narrow, by our tests.", "With spin–orbit coupling a gap in r²SCAN+rVV10 is usually too narrow, so it needn't be nearer the real one than the gap without."], "caution": "The crystal's structure or ground state is in some doubt; see the notes after the results.", "values": {"surface_energy_J_per_m2": 0.32, "ionisation_energy_eV": 3.71, "electron_affinity_eV": -0.81, "ionisation_energy_hse06_eV": 4.07, "electron_affinity_hse06_eV": -0.89, "filled_surface_states_above_valence_top_eV": 0.11, "tensile_surface_stress_averaged_over_directions_N_per_m": -0.2, "outer_atoms_move_out_from_slab_middle_A": {"Cs": -0.47}}, "measured": ["Measured on CsI (Pm-3m): electron affinity 0.1 eV.", "Measured on CsI (Pm-3m): ionisation energy 6.45 eV (photoelectric threshold).", "Measured on CsI (Pm-3m): ionisation energy 6.4 eV (photoemission threshold)."], "structure": {"cell": {"a": 4.536}, "sites": [["Cs", "1a", 0, 0, 0], ["I", "1b", 0.5, 0.5, 0.5]], "relaxed_in": "r²SCAN+rVV10", "starting_structure": "a measured one from the Crystallography Open Database", "slab": {"atoms": 20, "thickness_A": 22.7, "surface_cell": {"a": 6.42, "b": 6.42, "gamma": 90.0}}}, "ground_state": {"method": "r²SCAN+rVV10", "program": "dft", "energy_above_hull_meV_per_atom": 0, "magnetic_order": "none"}, "notes_on_the_results": {"notes": ["The slab's lowest empty level lies 1.0 eV below the crystal's conduction band. It isn't counted as a state of the face, since it is bound by under 0.7 eV, if at all, and so probably spreads into the vacuum.", "The values leave out spin–orbit coupling, which takes the crystal's gap from 4.53 to 4.28 eV, and can move both band edges.", "Another cut of this face gives 0.34 J/m².", "The remaining notes are on the crystal's structure and ground state.", "Only estimates put some other structures of this formula higher, so one may still be lower. They rest partly on stored DFT results in the DFT code's r²SCAN, shifted by a fit to the scale of the DFT code's r²SCAN+rVV10, and partly on a structure that a learned potential relaxed, and DFT didn't."]}, "run_times": {"this_property": ["The learned potential PET-OMat, first guess at the structure, which DFT may not use (2 atoms): 11 s on 4 vCPUs (Intel Xeon).", "The learned potential PET-OMat, screening and relaxations of candidate slabs, 3 runs (at most 128 atoms): from 12 s (1 face) to 37 s (8 faces) on 16 vCPUs, summing to 63 s.", "r²SCAN+rVV10 relaxation in a fixed cell, 3 runs (cell with vacuum): from 23 s (10 atoms, 12 k-points, 3 steps) to 31 s (12 atoms, 9 k-points, 4 steps) on 4 vCPUs (AMD EPYC), summing to 85 s.", "r²SCAN+rVV10 relaxation in a fixed cell, 7 runs (cell with vacuum): from 9 s (14 atoms, 12 k-points, 2 steps) to 35 s (20 atoms, 9 k-points, 4 steps) on 16 vCPUs, summing to 2.4 min.", "r²SCAN+rVV10 single point, 16 runs: from 6 s (2 atoms, 160 k-points) to 39 s (20 atoms, 16 k-points, cell with vacuum) on 4 vCPUs, summing to 5.3 min.", "r²SCAN+rVV10 single point, 3 runs (cell with vacuum): from 14 s (22 atoms, 12 k-points) to 30 s (44 atoms, 6 k-points) on 16 vCPUs (AMD EPYC), summing to 65 s.", "r²SCAN+rVV10 single point with band energies, 5 runs (cell with vacuum): from 12 s (14 atoms, 20 k-points, bands at 22 k-points) to 91 s (44 atoms, 6 k-points, bands at 17 k-points) on 16 vCPUs (AMD EPYC), summing to 2.7 min.", "r²SCAN+rVV10 single point with band energies, 2 runs (2 atoms, bands at 1 k-point): 4 s (54 k-points) and 4 s (5×5×5 k-mesh) on 4 vCPUs (Intel Xeon).", "HSE06 single point with band energies (2 atoms, 54 k-points, bands at 1 k-point): 6 s on 16 vCPUs (AMD EPYC).", "HSE06 single point, 5 runs (cell with vacuum): from 12 s (10 atoms, 6 k-points) to 40 s (32 atoms, 2 k-points) on 16 vCPUs (AMD EPYC), summing to 1.7 min.", "Together these used 2.9 vCPU-hours.", "These runs were for 5 cuts of its faces together."]}}